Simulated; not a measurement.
{"formula": "Ca2IrInC", "space_group": "P4/mmm", "property": "optical response and colour of a metal", "method": {"name": "r²SCAN", "program": "dft", "known_error": "In our tests on 21 metals, its reflectance near 633 nm missed the measured one by 4 percentage points in the median, but by 19 to 28 in copper, TiN and AuAl₂, and in an earlier test by 38 in VN."}, "notes": ["The spectrum is that of independent particles, without local fields or spin–orbit coupling. The free electrons' damping isn't calculated, but taken as 0.1 eV. The transitions between bands are smeared by 0.1 eV, and their lifetimes, which would smooth peaks and dips, are left out.", "A reflectance is a flat surface's at normal incidence, and the colour is that of its mirror reflection in daylight. They and ε are means over polarisations. The film is free-standing and has that mean ε, and the sunlight is AM1.5G. The sphere is far smaller than the wavelength, and a value for a range is a mean over photon energy.", "The lowest plasmon is taken as the first energy at which ε₁ rises through zero with an ε₂ under 2, or under 5 if that zero is sharp. The strongest peak of energy loss can lie far higher. Over 8 eV ε₁ often grazes zero, so the plasmon can be many eV wide, and another zero could have counted. Its energy hasn't been tested against measurement."], "values": {"unscreened_plasma_energy_of_free_electrons_eV": 4.22, "least_unscreened_plasma_energy_over_polarisations_eV": 3.87, "polarisation_of_plasmon_and_onset": "across c", "lowest_plasmon_eV": 9.33, "interband_onset_eV": null, "reflectance_percent": {"450 nm": 54, "550 nm": 53, "633 nm": 51, "650 nm": 51}, "permittivity_at_633_nm": {"ε1": -1.3, "ε2": 16}, "interband_ε2": {"0.5 eV": 45, "0.75 eV": 41, "1 eV": 24, "1.25 eV": 20, "1.5 eV": 18, "2 eV": 16, "3 eV": 7.2, "5 eV": 4.7}, "plasmonic_quality_−ε1/ε2_at_633_nm": 0.08, "colour_CIELAB": {"L*": 78, "a*": 0, "b*": -1, "C*": 1}, "sunlight_absorbed_by_an_opaque_piece_percent": 43, "daylight_through_a_10_nm_film_percent": 29, "width_of_hyperbolic_range_eV": 0.0, "absorption_of_a_small_sphere_in_water_um2_per_um3": {"400 to 700 nm": 21, "700 to 1350 nm": 7.8}, "mean_interband_ε2_from_800_to_2500_nm": 29}, "structure": {"cell": {"a": 5.136, "c": 3.871}, "sites": [["Ca", "2e", 0, 0.5, 0.5], ["Ir", "1a", 0, 0, 0], ["In", "1c", 0.5, 0.5, 0], ["C", "1b", 0, 0, 0.5]], "relaxed_in": "r²SCAN", "starting_structure": "a calculated one from the Alexandria database"}, "ground_state": {"method": "r²SCAN", "program": "dft", "energy_above_hull_meV_per_atom": 47, "magnetic_order": "none"}, "notes_on_the_results": {"notes": ["The free electrons' plasma energy is 4.22 eV (4.4 across c and 3.9 along c). The plasmon is given for light polarised across c, where the crystal conducts best. That polarisation's ε₁ first rises through zero at 1.15 eV, but with an ε₂ of 13 that is too damped to count as a plasmon. The lowest zero that is sharp, or has little loss, is the plasmon at 9.33 eV.", "Up to 8 eV, the mean ε₂ of the transitions between bands has local peaks of 47 at 0.6 eV, 5.1 at 4.9 eV and 4.3 at 7.8 eV. For light polarised across c, the ε₂ of the transitions between bands is already over 1 at 0.3 eV, the lowest energy that is looked at, so no onset is given. A clear window, in which it stays under 1 just above the plasmon, is looked for only where the plasmon lies under 5 eV.", "At 633 nm, by axis, ε is 1.4 + 14i across c and −6.5 + 21i along c. Depending on the polarisation, it reflects 46% across c and 61% along c, a contrast of 15 points.", "Between 0.5 and 5 eV, a small sphere of it in water absorbs with its most prominent peak at 4.36 eV, where its cross-section for each volume is 93 μm² per μm³ and ε is −2.6 + 2.9i for the polarisation that absorbs most. The sphere's plasmon needs ε₁ near −3.5 and a small ε₂.", "From 1.16 eV to 2.10 eV, ε₁ is negative for one polarisation and positive for another, and that is the widest of several such stretches. But to count as hyperbolic it has to be larger in size than ε₂ in both, and no such range is 0.05 eV wide. Within that stretch it comes nearest at 1.88 eV, where ε is 1.7 + 14i across c and −6.8 + 20i along c."]}, "run_times": {"this_property": ["r²SCAN single point with independent-particle optics (5 atoms, 588 k-points, 294-point k-mesh for the optics, 74 bands, k·p interpolation between the k-points): 46 s on 4 vCPUs (AMD EPYC)."]}}